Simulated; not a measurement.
{"formula": "In2Te3", "space_group": "Cc", "property": "orbital make-up of the electronic states", "method": {"name": "r²SCAN+rVV10, with Löwdin's projections of the states", "program": "our DFT code", "known_error": "In our tests on 61 crystals, our DFT code and VASP agreed within 0.05 eV on a centre and 1 point on a share nine times in ten, but another choice of orbitals often changes a share by 10 to 60% of itself, and typically moves a centre by 0.1 eV, or by 0.3 for an early metal's d and 0.7 for a metal's p."}, "notes": ["Our DFT code projects the states on free atoms' orbitals, made orthogonal by Löwdin's method, and our own script averages over energy, so counts and shares are approximate.", "A shell's centre is the mean energy of the middle 80% of its filled states, over all its element's atoms, and its marks are the means around their 10% and 90% points. Its count includes its share of the bonds, so a formally empty shell has one too.", "Energies are from the valence-band top, and states are counted down to −17 eV. A shell may have gaps between its marks, so its centre is a mean and needn't be a level. Weight in a distant band can pull a mark far out, and the centre too.", "The shares of the highest filled and the lowest empty state are means over any states that are degenerate with them. Those within 0.3 eV can differ, since a flatter band nearby can outweigh that state.", "The rest of the states lies in shells that aren't named, such as most elements' outer s, or in no orbital, as between the atoms.", "These states are calculated without spin–orbit coupling, which would split In 5p and Te 5p.", "The remaining notes are on the crystal's structure and ground state.", "Without spin–orbit coupling, a narrow gap in r²SCAN+rVV10 of a compound of Sb, Te, Hg or Tl can be too wide as well as too narrow.", "With spin–orbit coupling a gap in r²SCAN+rVV10 is usually too narrow, so it needn't be nearer the real one than the gap without."], "values": {"filled_shells": {"In 5s": {"electrons_per_atom": 1.1, "centre_eV": -6.21, "lower_mark_eV": -11.4, "upper_mark_eV": -4.0}, "In 5p": {"electrons_per_atom": 1.7, "centre_eV": null, "lower_mark_eV": null, "upper_mark_eV": -1.6}, "Te 5s": {"electrons_per_atom": 1.7, "centre_eV": -11.02, "lower_mark_eV": -12.0, "upper_mark_eV": -7.0}, "Te 5p": {"electrons_per_atom": 4.3, "centre_eV": -2.49, "lower_mark_eV": -5.3, "upper_mark_eV": -0.8}}, "shares_within_0.3_eV_of_the_valence_band_top_percent": {"Te 5p": 94, "In 5p": 3, "In 5s": 1, "Te 5s": 1, "the rest": 2}, "shares_within_0.3_eV_of_the_conduction_band_bottom_percent": {"Te 5p": 41, "In 5s": 40, "Te 5s": 9, "In 5p": 6, "the rest": 3}, "shares_of_the_highest_filled_state_percent": {"Te 5p": 96, "In 5p": 1, "In 5s": 1, "the rest": 2}, "shares_of_the_lowest_empty_state_percent": {"In 5s": 45, "Te 5p": 36, "Te 5s": 14, "In 5p": 3, "the rest": 2}}, "structure": {"cell": {"a": 13.137, "b": 7.614, "c": 8.373, "beta": 120.33}, "sites": [["In", "4a", 0, 0.0663, 0], ["In", "4a", 0.1612, 0.4068, 0.4978], ["Te", "4a", 0.0127, 0.4236, 0.1094], ["Te", "4a", 0.2194, 0.0806, 0.6531], ["Te", "4a", 0.3605, 0.3752, 0.1109]], "relaxed_in": "r²SCAN+rVV10", "starting_structure": "a calculated one from the Open Quantum Materials Database"}, "ground_state": {"method": "r²SCAN+rVV10", "program": "our DFT code", "energy_above_hull_meV_per_atom": 7, "magnetic_order": "none"}, "notes_on_the_results": {"notes": ["Part of In 5p lies far down, among the s bands, which pull its lower mark down to −11.3 eV, and can pull its centre too, which comes out at −4.59 eV, so neither is given as a value.", "The remaining notes are on the crystal's structure and ground state.", "The crystal lies 7 meV per atom above another structure of this formula, one from our own calculations in space group Cc too but with its atoms arranged differently."]}, "run_times": {"this_property": ["Our DFT code, r²SCAN+rVV10 single point with density of states (10 atoms, 100 k-points, 648-point k-mesh for the density of states): 60 s on 16 vCPUs (AMD EPYC)."]}}